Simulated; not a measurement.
{"formula": "CrSb3(PO4)6", "space_group": "R3", "property": "lattice thermal conductivity", "of": {"temperature_K": 600}, "method": {"name": "the phonons' Boltzmann equation with three-phonon, four-phonon and isotope scattering but none by spins, and wave-like tunnelling between branches, on forces from r²SCAN+U", "program": "The DFT code, phono3py 4.13 and FourPhonon 1.3, with our own scripts for the force constants", "known_error": "Our test against measurement left out runs that failed such a check."}, "notes": ["The crystal is taken as perfectly ordered, and any mixing of its elements on one kind of site, as in a solid solution, would usually lower the conductivity, and greatly if their masses differ widely.", "The forces are those of the ferromagnetic state that was calculated, at 0 K. Heat that the spins carry is left out, and so is their scattering of phonons. That scattering would lower the lattice's part, above all where the spins are disordered. In our test at 300 K, MnF₂, MnO and MnTe, and NiO and Fe₂O₃ with a U, came out at 0.7 to 1.4 times their measured conductivities, but Cr₂O₃ at 3.4 times.", "An element's sites are numbered in the order in which the structure lists them.", "Wavevectors q are in the reciprocal axes of the conventional cell.", "The values leave out spin–orbit coupling.", "The remaining notes are on the crystal's structure and ground state.", "In our tests on oxides, the gap in r²SCAN with a U missed measured ones by 0.5 eV on average, and was about as often too wide as too narrow.", "r²SCAN+U can choose the wrong magnetic order, or give one to a crystal that really has none."], "caution": "Some of these results are doubtful; see the notes after them.", "structure": {"cell": {"a": 8.295, "c": 22.231}, "sites": [["Cr", "3a", 0, 0, -0.0003], ["Sb", "3a", 0, 0, 0.2088], ["Sb", "3a", 0, 0, 0.4943], ["Sb", "3a", 0, 0, 0.7029], ["P", "9b", 0.0016, 0.7127, 0.6028], ["P", "9b", 0.0033, 0.2853, 0.0994], ["O", "9b", -0.0011, 0.8029, 0.5422], ["O", "9b", 0.0322, 0.2019, 0.4416], ["O", "9b", 0.0819, 0.22, 0.7537], ["O", "9b", 0.0819, 0.2197, 0.0511], ["O", "9b", 0.1434, 0.4611, 0.8275], ["O", "9b", 0.1638, 0.6938, 0.9297], ["O", "9b", 0.1938, 0.7527, 0.6166], ["O", "9b", 0.1978, 0.7527, 0.3187]], "relaxed_in": "r²SCAN+U (U = 1 eV on Cr)", "starting_structure": "a calculated one from the Alexandria database"}, "values": {"conductivity_W_per_m_K": null}, "ground_state": {"method": "r²SCAN+U", "program": "dft", "energy_above_hull_meV_per_atom": 0, "magnetic_order": "ferromagnetic", "kind_of_order_is_decided_in_this_method": false}, "notes_on_the_results": {"notes": ["The conductivity isn't settled, since the mesh of phonons is too coarse for it.", "The solution itself came to 1.42 W/(m K), as a mean over directions. That and the figures below may be far off, and count as no values. The force constants were fitted to the forces in 92 randomly displaced supercells, with Born charges found by perturbation theory with PBEsol+U, on the crystal as relaxed in that, with a U of 2.8 eV on Cr.", "By direction, the solution came to 1.45 W/(m K) in the plane of a and b, and 1.37 along c. These values by direction aren't settled, since the mesh of phonons is too coarse for them.", "The heat capacity is 2.72 MJ/(m³ K). In displacements as large as classical thermal motion's, the cubic forces are 18% of the harmonic ones. The strongest bonds set that figure, which says little of a loosely held atom. Over all the modes, most of which carry little heat, the phonons' widths are on average 5.5% of their frequencies, and would be 3.3% without four-phonon scattering. Four-phonon collisions make 36% of the scattering of those that carry the heat.", "Half of the heat is carried by phonons below 53 cm⁻¹, and nine tenths below 284, in a spectrum that reaches 1282 and whose widest gap runs from 664 to 949. Half is carried by free paths of over 6.9 nm, in modes that hold 0.31% of the heat capacity. Half is carried by phonons that are faster than 3.1 km/s, and half by those that live longer than 2.1 ps. These medians follow whichever modes still carry the heat, so more scattering can raise them.", "By frequency, in steps of 50 cm⁻¹ from zero, the shares of the heat are 45, 22, 11, 5, 4, 4, 3 and 2%, with 4% above 400. By branch, counted from the lowest at each wavevector, the first 6 carry 17, 33, 13, 2, 2 and 1%, and the other 96 together 32%.", "These are the 8 modes with the largest shares of the heat on this mesh of 225 wavevectors, each with its number of equivalent wavevectors, its frequency, speed and lifetime, and their joint share: branch 2 at q = (1/5, 0, 0), ×6, 37 cm⁻¹, 4.0 km/s, 10 ps, 14.1%; branch 2 at q = (0, 1/5, 1/3), ×6, 38 cm⁻¹, 3.2 km/s, 7.9 ps, 6.0%; branch 3 at q = (1/5, 0, 0), ×6, 54 cm⁻¹, 5.4 km/s, 2.2 ps, 5.7%; branch 2 at q = (1/5, 0, 1/3), ×6, 44 cm⁻¹, 4.0 km/s, 4.6 ps, 5.1%; branch 1 at q = (0, 1/5, 1/3), ×6, 32 cm⁻¹, 3.1 km/s, 5.6 ps, 3.9%; branch 1 at q = (1/5, 0, 0), ×6, 34 cm⁻¹, 3.5 km/s, 3.1 ps, 3.4%; branch 3 at q = (0, 0, 1/3), ×2, 28 cm⁻¹, 5.3 km/s, 6.6 ps, 2.6%; branch 1 at q = (0, 0, 1/3), ×2, 20 cm⁻¹, 4.2 km/s, 11 ps, 2.6%. The modes nearest Γ also stand for the longer waves that the mesh misses, so their shares, and those of the lowest frequencies, depend on the mesh. The four-phonon rates are sampled at random, so the lifetime and share of a mode that is scattered mostly that way can be far off.", "It would be 32% higher without four-phonon scattering, the same with one isotope of each element, and the same by relaxation times, which treat every collision as resisting the flow. Tunnelling between modes gives 58% of it, or 0.82 W/(m K), which is left out of the shares of the heat above. Our own correction for the longest sound waves, which phono3py's mesh samples poorly, gives 8% of the conductivity. In grains of 100 nm, whose walls scatter every phonon, it is 1.34 W/(m K), or 94% as much. That includes 0.82 W/(m K) of tunnelling, which was calculated again with the walls' scattering added to the modes' widths. Of the heat in those grains, tunnelling aside, half is carried below 59 cm⁻¹ and nine tenths below 299, and the lowest three branches carry 57%. Tunnelling isn't calculated again for the mean values without four-phonon scattering and with one isotope of each element, but is held at 0.82 W/(m K).", "By the fitted force constants, the lowest optical mode at Γ is 78 cm⁻¹, with 86% of its kinetic energy on O (21% on O8 and 16% on O4); and the lowest mode of the waves that double the cell, at q = (1/2, 0, 1/2), is 56 cm⁻¹, with 63% of its kinetic energy on O (14% on O1 and 11% on O5), 20% on Sb (12% on Sb3) and 11% on P. A mode can be low because its atoms are heavy, so these shares needn't show which atom is held most loosely.", "At 600 K its phonons are strongly damped. Heat then also shifts their frequencies, which is left out, and can change the value by a third or more.", "A separate calculation of its harmonic spectrum, by frozen waves, found no imaginary mode at its own wavevectors.", "The remaining notes are on the crystal's structure and ground state.", "The magnetic order is undecided, since the lowest states are too close to rank with confidence. The spins lie 8.3 Å or more apart and hardly couple, so they would be paramagnetic at all but the lowest temperatures."]}, "run_times": {"this_property": ["Drawing of randomly displaced supercells: 7 s on 4 vCPUs (Intel Xeon).", "r²SCAN+U single point, 96 runs (spin-polarised): from 9 s (102 atoms, 2 k-points) to 2.5 min (170 atoms, 4 k-points) on 16 vCPUs, summing to 60 min.", "PBEsol+U single point (34 atoms, 25 k-points, spin-polarised): 19 s on 4 vCPUs (AMD EPYC).", "PBEsol+U single point (34 atoms, 98 k-points, spin-polarised): 19 s on 16 vCPUs (AMD EPYC).", "PBEsol+U relaxation (34 atoms, 25 k-points, spin-polarised, 8 steps): 15 s on 16 vCPUs (AMD EPYC).", "PBEsol+U single point with band energies, 2 runs (34 atoms, 98 k-points, spin-polarised): 23 s (bands at 18 k-points) and 26 s (bands at 45 k-points) on 16 vCPUs (AMD EPYC).", "PBEsol+U DFPT permittivity and Born charges with their ground state (34 atoms, 50 k-points, further k-points of its own for the field's response, spin-polarised): 58 s on 16 vCPUs (AMD EPYC).", "phono3py and FourPhonon, phonon Boltzmann transport with three-phonon scattering and randomly sampled four-phonon processes, after a fit of force constants to given forces (34 atoms, 225 three-phonon q-points): 16 min on 16 vCPUs (Intel Xeon).", "Together these used 21 vCPU-hours."]}}